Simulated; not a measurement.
{"formula": "BaEr2ZnO5", "space_group": "Pnma", "property": "the electronic and static permittivities, Born charges and optical vibrations at Γ", "method": {"name": "the dielectric response, starting from the crystal as relaxed in r²SCAN+D4", "program": "our DFT code", "run_in": "r²SCAN+D4", "as_run": ["Our DFT code calculated the response to a field by perturbation theory in r²SCAN, and the vibrations at Γ from displacements in r²SCAN+D4, for the relaxed crystal."], "by_quantity": ["birefringence: r²SCAN, of the electrons alone, at long wavelengths; in size", "electronic permittivity: r²SCAN", "refractive index: r²SCAN, of the electrons alone, at long wavelengths"], "in_general": "Perturbation theory gives the electronic permittivity and, except in most magnets, the Born charges. Where it can't take the ground state's functional, another stands in. Harmonic vibrations give the ions' part. Against measurements, r²SCAN's electronic permittivity was typically 5% off (HSE06's 2%), at worst 31% high or 66% low, and the top frequency 3%. Across 120 crystals, r²SCAN's static permittivity was typically 4% off below 20, and 21% above. Our DFT code gives the electrons' response and force constants. A repeat uses VASP. Our own scripts take slopes where runs give only forces or Berry phases, impose symmetry and sum rules, find the modes, and apply Gonze and Lee's formulas.", "caveats": ["Our PAW files hold the 4f electrons of Er in the core, as those of a trivalent ion, so its 4f moments and levels are left out unless a method treats that shell by name."]}, "notes": ["Our DFT code calculated the response to a field by perturbation theory in r²SCAN, and the vibrations at Γ from displacements in r²SCAN+D4, for the relaxed crystal."], "structure": {"cell": {"a": 12.193, "b": 5.65, "c": 6.982}, "sites": [["Ba", "4c", 0.1005, 0.25, 0.0778], ["Er", "4c", 0.2078, 0.25, 0.6211], ["Er", "4c", 0.4255, 0.25, 0.901], ["Zn", "4c", 0.3491, 0.25, 0.3091], ["O", "4c", 0.3985, 0.25, 0.5772], ["O", "8d", 0.0656, 0.5014, 0.6649], ["O", "8d", 0.2246, 0.0002, 0.3607]], "relaxed_in": "r²SCAN+D4", "starting_structure": "a measured one from the Crystallography Open Database"}, "values": {"electronic_permittivity": "4.2 (in r²SCAN)", "static_permittivity": 18.0, "refractive_index": "2.049 (in r²SCAN)", "birefringence": "0.019 (in r²SCAN)", "lowest_optical_vibration_at_Γ_in_cm⁻¹": 55, "highest_vibration_at_Γ_without_the_longitudinal_shift_in_cm⁻¹": 620, "highest_vibration_at_Γ_with_the_longitudinal_shift_in_cm⁻¹": 620}, "notes_on_the_results": {"notes": ["Electronic permittivity ε∞, with the ions held: 4.23 along a, 4.20 along b and 4.16 along c, with a mean of 4.20. Well below the gap and above the vibrations, the mean gives a refractive index of 2.049, and the birefringence is 0.019.", "Born charges in e, as means over directions, with their range over an element's sites: Ba +2.78, Er +3.68 to +3.79, Zn +2.07, O −2.49 to −2.42.", "Static permittivity, with the ions free and the cell held: 17.1 along a, 19.3 along b and 17.5 along c, with a mean of 18.0. Of the 13.8 that the ions add to the mean, 1.91 comes from the vibration at 282 cm⁻¹ (kinetic energy 80% O and 12% Er), 1.84 from that at 227 cm⁻¹ (90% O) and 1.82 from that at 299 cm⁻¹ (80% O and 15% Zn). The lowest vibration that adds 0.1 or more is at 75 cm⁻¹ (69% Ba and 26% Er), and adds 0.13. The polar vibrations' mean frequency, weighted by what each adds and taken over inverse squares, is 176 cm⁻¹.", "Optical vibrations at Γ, without the longitudinal shift, run from 55 to 620 cm⁻¹, and number 105. The lowest one's kinetic energy is 53% Er, 21% Ba and 17% O, and the highest one's 99% O. With the field that a long polar wave brings, the polar vibrations reach 618 cm⁻¹ at most, so the highest frequency is still the 620 of one that isn't polar."]}, "run_times": {"this_calculation": ["Our DFT code, r²SCAN+D4 finite-difference Γ-point phonons with their ground state (36 atoms, 24 k-points): 9.0 min on 16 vCPUs (AMD EPYC).", "Our DFT code, r²SCAN DFPT permittivity and Born charges with their ground state (36 atoms, 24 k-points, 96-point k-mesh for the field's response in a reduced basis): 3.9 min on 16 vCPUs (AMD EPYC).", "Together these used 3.4 vCPU-hours."]}}